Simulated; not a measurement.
{"formula": "C16H28CuN4O14", "space_group": "P-1", "property": "electric field gradients and quadrupole couplings", "method": {"name": "r²SCAN+rVV10", "program": "dft", "known_error": "In our tests on 74 crystals, none a known magnet or with a U, 83 quadrupole couplings lay typically 10% from the measured ones, but small ones can be far off, and in four salts with nearly degenerate d orbitals Fe's Mössbauer splittings were mostly 1.6 to 3 times too large."}, "notes": ["The gradients are for atoms at rest. Vzz is the tensor's principal value of largest size. A coupling is the size of eQVzz/h, for the isotope's tabulated quadrupole moment Q (Stone, IAEA, INDC(NDS)-0833, 2021). A site's number counts its element's sites in the structure's order.", "The gradients are those of the magnetic state, whose order, uneven filling of the orbitals or slight distortion can give a site a gradient or an asymmetry that the structure's symmetry forbids. Where it makes a site's atoms differ, the largest is given. An NQR line leaves out the hyperfine field of that order, which would split it.", "Our tests had no ²H, and no ¹⁴N in a molecule. Where water or a CH₃, NH₃ or NH₄ group turns, a measured coupling is an average, and can be far smaller.", "The remaining notes are on the crystal's structure and ground state.", "r²SCAN binds monovalent Cu in oxides too weakly against divalent Cu and the metal, by about 0.1 eV for each Cu atom in our test against measurement. So it makes Cu₂O unstable against CuO and Cu, though the real one is stable.", "Without a U, the gap in r²SCAN+rVV10 of a compound with moments on an open d shell can be several times too narrow.", "r²SCAN+rVV10 can choose the wrong magnetic order, or give one to a crystal that really has none."], "caution": "Some of these results are doubtful; see the notes after them.", "values": {"sites": {"N1": {"Vzz_1e21_V_per_m2": -5.89, "asymmetry": 0.13, "isotope": "14N", "quadrupole_coupling_size_MHz": 2.91, "highest_NQR_line_MHz": 2.28}, "N2": {"Vzz_1e21_V_per_m2": 3.19, "asymmetry": 0.17, "isotope": "14N", "quadrupole_coupling_size_MHz": 1.58, "highest_NQR_line_MHz": 1.25}, "H1": {"Vzz_1e21_V_per_m2": 3.61, "asymmetry": 0.14, "isotope": "2H", "quadrupole_coupling_size_MHz": 0.249, "highest_NQR_line_MHz": 0.196}, "H2": {"Vzz_1e21_V_per_m2": 3.78, "asymmetry": 0.13, "isotope": "2H", "quadrupole_coupling_size_MHz": 0.261, "highest_NQR_line_MHz": 0.204}, "H3": {"Vzz_1e21_V_per_m2": 3.46, "asymmetry": 0.15, "isotope": "2H", "quadrupole_coupling_size_MHz": 0.239, "highest_NQR_line_MHz": 0.188}, "H4": {"Vzz_1e21_V_per_m2": 2.84, "asymmetry": 0.06, "isotope": "2H", "quadrupole_coupling_size_MHz": 0.196, "highest_NQR_line_MHz": 0.15}, "H5": {"Vzz_1e21_V_per_m2": 2.75, "asymmetry": 0.04, "isotope": "2H", "quadrupole_coupling_size_MHz": 0.19, "highest_NQR_line_MHz": 0.144}, "H6": {"Vzz_1e21_V_per_m2": 3.88, "asymmetry": 0.12, "isotope": "2H", "quadrupole_coupling_size_MHz": 0.268, "highest_NQR_line_MHz": 0.209}, "H7": {"Vzz_1e21_V_per_m2": 2.82, "asymmetry": 0.14, "isotope": "2H", "quadrupole_coupling_size_MHz": 0.195, "highest_NQR_line_MHz": 0.153}, "H8": {"Vzz_1e21_V_per_m2": 2.68, "asymmetry": 0.07, "isotope": "2H", "quadrupole_coupling_size_MHz": 0.185, "highest_NQR_line_MHz": 0.142}, "H9": {"Vzz_1e21_V_per_m2": 2.68, "asymmetry": 0.08, "isotope": "2H", "quadrupole_coupling_size_MHz": 0.185, "highest_NQR_line_MHz": 0.142}, "H10": {"Vzz_1e21_V_per_m2": 2.74, "asymmetry": 0.03, "isotope": "2H", "quadrupole_coupling_size_MHz": 0.189, "highest_NQR_line_MHz": 0.143}, "H11": {"Vzz_1e21_V_per_m2": 2.4, "asymmetry": 0.08, "isotope": "2H", "quadrupole_coupling_size_MHz": 0.166, "highest_NQR_line_MHz": 0.128}, "H12": {"Vzz_1e21_V_per_m2": 2.89, "asymmetry": 0.15, "isotope": "2H", "quadrupole_coupling_size_MHz": 0.2, "highest_NQR_line_MHz": 0.158}, "H13": {"Vzz_1e21_V_per_m2": 2.22, "asymmetry": 0.07, "isotope": "2H", "quadrupole_coupling_size_MHz": 0.154, "highest_NQR_line_MHz": 0.118}, "H14": {"Vzz_1e21_V_per_m2": 2.58, "asymmetry": 0.04, "isotope": "2H", "quadrupole_coupling_size_MHz": 0.178, "highest_NQR_line_MHz": 0.135}, "Cu": {"Vzz_1e21_V_per_m2": -12.7, "asymmetry": 0.06, "Vzz_axis": "at 86° to its shortest bond (to O)", "isotope": "63Cu", "quadrupole_coupling_size_MHz": 67.5, "highest_NQR_line_MHz": 33.8}, "C1": {"Vzz_1e21_V_per_m2": 3.61, "asymmetry": 0.79}, "C2": {"Vzz_1e21_V_per_m2": 3.48, "asymmetry": 0.88}, "C3": {"Vzz_1e21_V_per_m2": 2.68, "asymmetry": 0.23}, "C4": {"Vzz_1e21_V_per_m2": 2.66, "asymmetry": 0.19}, "C5": {"Vzz_1e21_V_per_m2": 3.52, "asymmetry": 0.15}, "C6": {"Vzz_1e21_V_per_m2": 3.5, "asymmetry": 0.17}, "C7": {"Vzz_1e21_V_per_m2": 4.46, "asymmetry": 0.1}, "C8": {"Vzz_1e21_V_per_m2": 3.13, "asymmetry": 0.34}, "O1": {"Vzz_1e21_V_per_m2": -14.0, "asymmetry": 0.78, "isotope": "17O", "quadrupole_coupling_size_MHz": 8.67, "highest_NQR_line_MHz": 2.38}, "O2": {"Vzz_1e21_V_per_m2": -14.5, "asymmetry": 0.75, "isotope": "17O", "quadrupole_coupling_size_MHz": 8.96, "highest_NQR_line_MHz": 2.47}, "O3": {"Vzz_1e21_V_per_m2": -12.9, "asymmetry": 0.49, "isotope": "17O", "quadrupole_coupling_size_MHz": 7.97, "highest_NQR_line_MHz": 2.29}, "O4": {"Vzz_1e21_V_per_m2": -12.7, "asymmetry": 0.5, "isotope": "17O", "quadrupole_coupling_size_MHz": 7.88, "highest_NQR_line_MHz": 2.26}, "O5": {"Vzz_1e21_V_per_m2": -13.5, "asymmetry": 0.51, "isotope": "17O", "quadrupole_coupling_size_MHz": 8.38, "highest_NQR_line_MHz": 2.4}, "O6": {"Vzz_1e21_V_per_m2": -11.6, "asymmetry": 0.74, "isotope": "17O", "quadrupole_coupling_size_MHz": 7.18, "highest_NQR_line_MHz": 1.98}, "O7": {"Vzz_1e21_V_per_m2": -13.2, "asymmetry": 0.57, "isotope": "17O", "quadrupole_coupling_size_MHz": 8.18, "highest_NQR_line_MHz": 2.32}}}, "structure": {"cell": {"a": 6.532, "b": 8.424, "c": 10.877, "alpha": 77.97, "beta": 76.06, "gamma": 67.55}, "sites": [["N", "2i", 0.1428, 0.7481, 0.9803], ["N", "2i", 0.4518, 0.2354, 0.4869], ["H", "2i", 0.099, 0.6094, 0.3791], ["H", "2i", 0.1294, 0.6573, 0.5005], ["H", "2i", 0.1243, 0.8738, 0.2941], ["H", "2i", 0.1311, 0.6899, 0.1747], ["H", "2i", 0.1568, 0.7838, 0.7852], ["H", "2i", 0.2227, 0.0156, 0.2159], ["H", "2i", 0.2781, 0.1415, 0.8499], ["H", "2i", 0.2911, 0.9957, 0.4624], ["H", "2i", 0.3373, 0.9657, 0.621], ["H", "2i", 0.3673, 0.2563, 0.9667], ["H", "2i", 0.3215, 0.2826, 0.4347], ["H", "2i", 0.4099, 0.9409, 0.8787], ["H", "2i", 0.3855, 0.2583, 0.5818], ["H", "2i", 0.4484, 0.69, 0.5532], ["Cu", "1a", 0, 0, 0], ["C", "2i", 0.1731, 0.6356, 0.0866], ["C", "2i", 0.1903, 0.6876, 0.8681], ["C", "2i", 0.2542, 0.4574, 0.0857], ["C", "2i", 0.2692, 0.5115, 0.8589], ["C", "2i", 0.2724, 0.3403, 0.2106], ["C", "2i", 0.2983, 0.4512, 0.7328], ["C", "2i", 0.3049, 0.3947, 0.9698], ["C", "2i", 0.4201, 0.9499, 0.5221], ["O", "2i", 0.0695, 0.7089, 0.422], ["O", "2i", 0.1276, 0.9517, 0.2137], ["O", "2i", 0.1881, 0.4115, 0.3102], ["O", "2i", 0.2803, 0.0384, 0.9145], ["O", "2i", 0.3006, 0.5567, 0.6332], ["O", "2i", 0.3131, 0.2961, 0.7364], ["O", "2i", 0.3668, 0.179, 0.2082]], "relaxed_in": "r²SCAN+rVV10", "starting_structure": "a measured one from the Crystallography Open Database"}, "ground_state": {"method": "r²SCAN+rVV10", "program": "dft", "energy_above_hull_meV_per_atom": 133, "magnetic_order": "ferromagnetic", "kind_of_order_is_decided_in_this_method": false}, "notes_on_the_results": {"notes": ["By Löwdin's projections, Cu's d orbitals hold 9.28 electrons, and dxy + dx²−y² − (dxz + dyz)/2 − dz² is −0.63, with z along the axis of Vzz. These counts move charge from anions to cations, so they compare only between sites with like neighbours, and to about 0.03 electron. A positive imbalance makes Vzz more positive, but uneven p orbitals, which aren't counted, often outweigh it.", "Where the asymmetry is near 1, Vzz's sign and axis say little.", "The remaining notes are on the crystal's structure and ground state.", "Its volume ends 6% smaller than in the measured structure from which it began. The calculation leaves out thermal and zero-point expansion.", "The magnetic order is undecided, since the lowest states are too close to rank with confidence.", "The gap depends on the order: in r²SCAN+rVV10 and on the same k-points, another state, with opposed spins and no net moment, has a gap that is 0.07 eV wider."]}, "run_times": {"this_property": ["r²SCAN+rVV10 single point with electric field gradients (63 atoms, 96 k-points, spin-polarised): 65 s on 16 vCPUs (AMD EPYC).", "r²SCAN+rVV10 single point (63 atoms, 96 k-points, spin-polarised): 93 s on 16 vCPUs (AMD EPYC).", "Together these used 42 vCPU-minutes."]}}